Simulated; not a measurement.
{"material": "amorphous Ge₁₅Te₈₅", "family": "selector and phase-change alloys", "design": {"base": "Te", "second": "Ge", "second_percent": 15, "third": null, "third_percent": 0, "fourth": null, "fourth_percent": 0}, "nominal_atomic_percent": {"Ge": 15.0, "Te": 85.0}, "method": "A learned potential (a NEP) cooled 6 melts of about 100 atoms (starting temperature 1200 K) at 0.7 K/ps, under 0.3 GPa, and another, PET-MAD, annealed them. r²SCAN+rVV10 then relaxed each glass's atoms and volume at 0 K. The melts were cooled under a load, which was chosen to bring six trial glasses near their measured densities. So fast a quench leaves more disorder than a real glass has, and the composition may really crystallise or unmix. The cells were relaxed in r²SCAN+rVV10 at one k-point, without spin, first by VASP and then more tightly by our DFT code, which moved a cell's atoms by up to 1.14 Å. The density, the neighbours, the spectrum and HSE06's levels are our DFT code's, of the cells as it left them. The moduli, the formation energy and any dielectric constant are VASP's, of the cells as VASP had left them. A cell counts as relaxed if no force is over 0.15 eV/Å. A learned potential proposes how the ions follow a strain or a field, and directions in which it slides are pinned. That can leave one cell's modulus a fifth too high. The moduli are Voigt's averages, an upper bound. Neighbours are counted within 0.4 Å of the sum of their covalent radii but not across four-membered rings, and their means are over the atoms. The mean bond length averages each kind of bond's median. The formation energy is from the elements' crystals and molecules, whose runs had their own cutoff and k-meshes, with no correction. The electrons' responses are plain r²SCAN's. The spectrum is our DFT code's, of independent electrons on a 2×2×2 mesh, with the empty bands raised by HSE06's shift. Tauc's line is fitted where α is 100,000 to 400,000 per cm. The index is at 1550 nm, from that spectrum alone. The index leaves out the defects' absorption, below the Tauc gap or under 0.25 eV in r²SCAN. A nearly gapless cell's index can be a fifth from the others'. The gap between a cell's HSE06 levels is left out where its gap at Γ in r²SCAN+rVV10 is under 0.25 eV, as such a cell may have a lower state with spin. In plain r²SCAN the mean gap of the cells whose HSE06 gaps are given is 0.45 eV at Γ, but 0.29 eV on the spectrum's mesh, so a gap at Γ can overstate a cell's band gap.", "check_against_measurements": {"summary": "Against measurements on chalcogenide films and glasses, this method's mean error, and its root-mean-square error in a change, were: density 3% low and 4% (32 cases, and 1 with no value); Young's modulus 14% low and 20% (32 cases); index 7% high and 11% (18 cases); dielectric constant κ 4% high and 24% (8 cases, and 2 with no value); Tauc gap 22% low and 29% (27 cases). Over amorphous materials of all sorts, they were 1% high and 2% for 50 bond lengths, and 1% high and 13% for 53 coordination numbers. Between like materials the Tauc gap did no better than predicting no change. There were too few cases to judge dielectric constant κ. No formation energy or thermal conductivity was compared. The check didn't have our DFT code's relaxation, spectra and levels, so the errors with those are untested.", "properties": {"density": {"bar": "met", "least_change_taken_as_resolved": "10%"}, "Young's modulus": {"bar": "missed, with an error in a change of 20%, against a bar of 13% and 44% for predicting no change", "least_change_taken_as_resolved": "22%"}, "refractive index": {"bar": "missed, with an error in a change of 11%, against a bar of 3.5% and 22% for predicting no change", "least_change_taken_as_resolved": "13%"}, "mean bond length": {"bar": "missed, with an error in a change of 2.7% among films, against a bar of 2% and 22% for predicting no change", "least_change_taken_as_resolved": "4%"}, "mean coordination number": {"bar": "missed, with an error in a change of 13% (15% among films), against a bar of 10% and 69% for predicting no change", "least_change_taken_as_resolved": "17%"}}, "failed": {"Tauc gap, between like materials": "an error in a change of 29%, against a bar of 9% and 24% for predicting no change"}}, "density_g_per_cm3": {"mean": 5.541, "standard_error": 0.035, "cells": 6}, "youngs_modulus_gpa": null, "refractive_index": {"mean": 4.577, "standard_error": 0.099, "cells": 6}, "tauc_gap_ev": {"mean": 0.645, "standard_error": 0.016, "cells": 6}, "mean_coordination": {"mean": 2.417, "standard_error": 0.027, "cells": 6}, "mean_bond_length_angstrom": {"mean": 2.741, "standard_error": 0.009, "cells": 6}, "formation_energy_ev_per_atom": {"mean": 0.093, "standard_error": 0.002, "cells": 6}, "reuss_lower_bound_on_youngs_modulus_gpa": null, "neighbours": {"Ge": {"Ge": {"number": 0.044, "median_distance_angstrom": 2.628}, "Te": {"number": 3.678, "median_distance_angstrom": 2.641}}, "Te": {"Ge": {"number": 0.649, "median_distance_angstrom": 2.641}, "Te": {"number": 1.537, "median_distance_angstrom": 2.825}}}, "spectrum": {"note": "Near and below the gap it includes the defect states that so fast a quench leaves. There one cell's transition can dominate, and so coarse a mesh can exaggerate it. Points that those lowest transitions dominate are left out.", "photon_energy_ev": [0.1, 1.1, 1.6, 2.1, 2.6, 3.1, 3.6], "epsilon_2": [0.0, 7.629, 15.58, 18.52, 18.015, 14.924, 11.75]}, "each_cells_hse06_gap_between_levels_at_gamma_ev": [0.761, 0.432, 0.83, 0.512, null, 0.899], "hse06_shift_of_the_spectrum_ev": 0.302, "each_cells_refractive_index": [4.751, 4.179, 4.43, 4.636, 4.578, 4.879], "notes_on_the_results": {"why_null": "Values of youngs_modulus_gpa and reuss_lower_bound_on_youngs_modulus_gpa that aren't known to be sound are left out.", "remarks": ["Cell 1 gave no response to a field. As VASP had left it, its gap in r²SCAN is under 0.25 eV, which is too narrow for a finite field.", "Cell 2 gave no response to a field. As VASP had left it, its gap in r²SCAN is under 0.25 eV, which is too narrow for a finite field.", "Cell 3 gave no response to a field. The electrons didn't reach self-consistency.", "Cell 4 gave no response to a field. The electrons didn't reach self-consistency.", "HSE06's highest filled and lowest empty levels at Γ may be a defect's.", "HSE06's shift is how much further apart it puts the six levels on each side of the gap, on average, than r²SCAN does.", "Tauc's line is fitted to the cells' mean r²SCAN spectrum of independent electrons, raised by HSE06's shift, where α is 100,000 to 400,000 cm⁻¹.", "The cells that have a spectrum have a mean density of 5.541 g/cm³.", "These cells' mean spectrum absorbs at the index's wavelength (α is about 30,000 cm⁻¹), so that figure is the real part."]}, "run_times": ["melt and quench on a learned NEP in LAMMPS, and an anneal on PET-MAD-S 1.6, 6 runs (100 atoms): 1,065 to 1,109 s each on 4 vCPUs (AMD EPYC).", "r²SCAN+rVV10 relaxation in our DFT code, 6 runs (100 atoms): 65 to 520 s each on 8 vCPUs (AMD EPYC, Intel Xeon).", "r²SCAN optical spectrum and HSE06 levels in our DFT code, 6 runs (100 atoms): 127 to 202 s each on 16 vCPUs (AMD EPYC, Intel Xeon)."]}